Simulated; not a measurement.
{"formula": "Y3Rh2AgIn3", "space_group": "P-62m", "property": "Bader charges", "method": {"name": "r²SCAN, with Bader's analysis of the density", "program": "our DFT code", "known_error": "In our tests on over 100 crystals, our DFT code's and VASP's mean charges of an element differed by 0.01 e in the median, and by about 0.3 e at most, in perchlorates, where our DFT code's match a calculation with all the electrons."}, "notes": ["A Bader charge is not an oxidation state: in a salt it's usually smaller, and in an alloy it also counts how the atoms share the space.", "Our own script averages the atoms' charges, and gives any maximum of the density on a bond between two like atoms of a non-metal or metalloid to those atoms.", "Electrons between the atoms, as in an electride, count as an atom's unless the density has a maximum there."], "values": {"mean_charges_e": {"Y": 1.66, "Rh": -1.62, "Ag": -0.91, "In": -0.28}, "mean_basin_volumes_Å3": {"Y": 15.9, "Rh": 26.9, "Ag": 22.5, "In": 24.0}}, "structure": {"cell": {"a": 7.674, "c": 3.837}, "sites": [["Y", "3f", 0.4119, 0, 0], ["Rh", "2d", "1/3", "2/3", 0.5], ["Ag", "1a", 0, 0, 0], ["In", "3g", 0.7323, 0, 0.5]], "relaxed_in": "r²SCAN", "starting_structure": "a calculated one from the Open Quantum Materials Database"}, "ground_state": {"method": "r²SCAN", "program": "our DFT code", "energy_above_hull_meV_per_atom": 13, "magnetic_order": "none"}, "run_times": {"this_property": ["Our DFT code, r²SCAN single point with Bader charges (9 atoms, 637 k-points): 31 s on 4 vCPUs (AMD EPYC)."]}}